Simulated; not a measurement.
{"formula": "KCoC4O4", "space_group": "C2/c", "property": "magnetic ground state among collinear orders", "method": {"name": "r²SCAN", "program": "dft", "known_error": "On insulators without a U in our tests, it told rightly whether a magnet has a net moment or is an antiferromagnet in 124 of 135, missed measured ordered moments by 0.4 μB on average, and gave an order to 9 of 22 that really have none. Its competing phases and elements may have used any of our builds. Put on one zero, their energies agreed within 0.13 meV per atom in nine of ten, but about one magnetic run in fifty ended in another state."}, "notes": ["The gap in r²SCAN is typically 20 to 30% too narrow, by our tests."], "values": {"magnetic_order": "none", "kind_of_order_is_decided_in_this_method": true, "net_moment_μB_per_formula_unit": 0.0}, "structure": {"cell": {"a": 21.494, "b": 5.747, "c": 14.009, "beta": 125.97}, "sites": [["K", "8f", 0.1762, 0.0626, 0.065], ["Co", "8f", 0.1213, 0.3062, 0.2546], ["C", "8f", 0.033, 0.1772, 0.1466], ["C", "8f", 0.1047, 0.4795, 0.3397], ["C", "8f", 0.149, 0.4943, 0.6933], ["C", "8f", 0.1847, 0.0837, 0.3398], ["O", "8f", 0.0262, 0.0944, 0.4223], ["O", "8f", 0.0938, 0.4002, 0.8946], ["O", "8f", 0.1681, 0.35, 0.6572], ["O", "8f", 0.2247, 0.0684, 0.8998]], "relaxed_in": "r²SCAN", "starting_structure": "a measured one from the Crystallography Open Database"}, "ground_state": {"method": "r²SCAN", "program": "dft", "energy_above_hull_meV_per_atom": 272}, "notes_on_the_results": {"notes": ["No moments survive from a start with parallel spins."]}}